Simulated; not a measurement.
{"formula": "Ag2CdGeSe4", "space_group": "I-42m", "property": "band gap under pressure", "method": {"name": "r²SCAN+rVV10, from cells of slightly less and more volume with the shape and atoms relaxed, at 0 K", "program": "dft", "known_error": "In our tests of r²SCAN on nine mostly stiff crystals without moments, the gap's dE/d ln V was on average 1.0 eV from the measured one and its dE/dP 7 meV per GPa, though a soft crystal's error per GPa can be many times that."}, "notes": ["The remaining notes are on the crystal's structure and ground state.", "r²SCAN+rVV10 puts Cu's and Ag's filled d levels too high, so such a compound's gap is typically 0.6 to 1.1 eV too narrow, and can close."], "values": {"gap_slope_with_pressure_meV_per_GPa": 32.1, "gap_slope_with_log_volume_eV": -1.81, "least_direct_gap_slope_with_log_volume_eV": -1.81, "hydrostatic_bulk_modulus_GPa": 56.4}, "structure": {"cell": {"a": 5.856, "c": 12.126}, "sites": [["Ag", "4d", 0, 0.5, 0.25], ["Cd", "2a", 0, 0, 0], ["Ge", "2b", 0, 0, 0.5], ["Se", "8i", 0.2286, 0.2286, 0.3812]], "relaxed_in": "r²SCAN+rVV10", "starting_structure": "a calculated one, made by putting other elements into a structure from the Materials Project or the Crystallography Open Database and relaxing it with the learned potential PET-OMat"}, "ground_state": {"method": "r²SCAN+rVV10", "program": "dft", "energy_above_hull_meV_per_atom": 21, "band_gap_eV": 0.28, "magnetic_order": "none"}, "notes_on_the_results": {"notes": ["With 1% less and more volume (steps of 0.01 in ln V), and the shape and atoms relaxed, the pressure changes by +0.58 and −0.55 GPa, which is a bulk modulus of 56.4 GPa. Each 1% of volume changes a by 0.35% and c by 0.31%.", "The r²SCAN+rVV10 gap changes by +19 meV when squeezed and by −18 meV when stretched, so dE/d ln V is −1.81 eV and dE/dP is 32.1 meV per GPa.", "The gap stays direct, so the least direct gap has nearly the same slope."]}, "run_times": {"this_property": ["r²SCAN+rVV10 relaxation in a fixed cell, 5 runs (8 atoms, 200 k-points): from 10 s (3 steps) to 13 s (2 steps) on 16 vCPUs (AMD EPYC), summing to 54 s.", "r²SCAN+rVV10 single point with band energies, 3 runs (8 atoms, 147 k-points, bands at 70 k-points): 21 s each on 4 vCPUs (AMD EPYC), summing to 63 s.", "Together these used 19 vCPU-minutes."]}}